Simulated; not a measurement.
{"formula": "VPt12Ga3", "space_group": "P4/mmm", "property": "Bader charges", "method": {"name": "r²SCAN, with Bader's analysis of the density", "program": "our DFT code", "known_error": "In our tests on over 100 crystals, our DFT code's and VASP's mean charges of an element differed by 0.01 e in the median, and by about 0.3 e at most, in perchlorates, where our DFT code's match a calculation with all the electrons."}, "notes": ["Sites are numbered by element in the order of the structure's list, and are given only where an element's atoms differ by 0.05 e or more.", "A Bader charge is not an oxidation state: in a salt it's usually smaller, and in an alloy it also counts how the atoms share the space.", "Our own script averages the atoms' charges, and gives any maximum of the density on a bond between two like atoms of a non-metal or metalloid to those atoms.", "Electrons between the atoms, as in an electride, count as an atom's unless the density has a maximum there.", "The values leave out spin–orbit coupling.", "The remaining notes are on the crystal's structure and ground state.", "r²SCAN can give a metal moments that are too large, or that the real one lacks, and can choose the wrong order."], "caution": "The crystal's structure or ground state is in some doubt; see the notes after the results.", "structure": {"cell": {"a": 3.906, "c": 15.613}, "sites": [["V", "1a", 0, 0, 0], ["Pt", "1c", 0.5, 0.5, 0], ["Pt", "1d", 0.5, 0.5, 0.5], ["Pt", "2h", 0.5, 0.5, 0.2481], ["Pt", "4i", 0, 0.5, 0.122], ["Pt", "4i", 0, 0.5, 0.3746], ["Ga", "1b", 0, 0, 0.5], ["Ga", "2g", 0, 0, 0.2536]], "relaxed_in": "r²SCAN", "starting_structure": "a calculated one from the Alexandria database"}, "values": {"mean_charges_e": {"V": 1.45, "Pt": -0.37, "Ga": 0.98}, "charges_of_unlike_sites_e": {"Pt1": -0.41, "Pt2": -0.34, "Pt3": -0.36, "Pt4": -0.39, "Pt5": -0.35}, "mean_basin_volumes_Å3": {"V": 8.9, "Pt": 16.5, "Ga": 10.3}}, "ground_state": {"method": "r²SCAN", "program": "our DFT code", "energy_above_hull_meV_per_atom": 4, "magnetic_order": "antiferromagnetic", "kind_of_order_is_decided_in_this_method": false}, "notes_on_the_results": {"notes": ["The remaining notes are on the crystal's structure and ground state.", "The magnetic order is undecided, since the lowest states are too close to rank with confidence."]}, "run_times": {"this_property": ["Our DFT code, r²SCAN single point with Bader charges (32 atoms, 576 k-points, spin-polarised): 3.4 min on 16 vCPUs (AMD EPYC)."]}}